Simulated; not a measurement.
{"material": "amorphous Zn₀.₉Al₀.₁O₁.₀₅ on 4H-SiC", "family": "amorphous insulators on GaN and silicon carbide", "design": {"channel": "4H-SiC", "host": "Zn", "guest": "Al", "share": 0.1, "nitrogen": 0}, "what": "one cell of amorphous Zn₀.₉Al₀.₁O₁.₀₅", "formula": "Al6Zn58O67", "method": "Quenched from the melt with the learned potential PET-MAD, which also gave the vibrations, and relaxed with its cell in r²SCAN (our DFT code). The gap with vibrations is from one snapshot, so its difference from the gap at rest is noisy. A gap is at Γ. It passes over one filled level for every 20 anions, and up to as many empty ones that are spread over fewer than ten atoms. The optical permittivity is from r²SCAN in VASP.", "check_against_measurements": {"summary": "Barriers for holes were compared with 18 photoemission values from three groups, mostly of simple oxides on GaN. A change of insulator within one group's values was 0.63 eV off, against 1.03 eV for predicting no change, but among the metal oxides alone it was hardly better than predicting no change. Barriers for electrons failed the same check (1.6 eV off, no better than no change), and oxynitrides, the interface's own dipole and the other properties are unchecked.", "properties": {"barrier for holes": {"bar": "missed, with an error in a change of 0.63 eV, where 0.5 was allowed and predicting no change gives 1.03", "least_change_taken_as_resolved": "0.65 eV"}}, "failed": {"barrier for electrons": "an error in a change of 1.63 eV, against a bar of 0.50 and 1.60 for predicting no change"}}, "known_limit": "Against 12 measured cases on GaN and SiC, ten of this method's conduction edges were within about 0.8 eV, as often high as low. MgO's was about 3 eV too low, and that of an oxide of Al and Ti 1.5 eV too high. So a change in the barrier for electrons between insulators was no better than predicting none.", "caveats": ["By our own rule, a cell is partly crystallised if its cations' strongest Bragg peak is over half a perfect crystal's. Glassy ones have 0.15 to 0.4 of it, and some lie between.", "The hybrid's gaps of these glasses can miss those of real films by about 2 eV either way. Silica's is 9.9 eV against a measured 8.9 (Afanas'ev and Stesmans, 2000), and MgO's barriers on GaN are 2.3 eV for holes and 0.1 for electrons, against a measured 1.2 and 2.8 (Supardan and colleagues, 2019)."], "quench_ps": 15.9, "partly_crystallised": false, "density_g_cm3": 5.196, "optical_permittivity_zz": 3.812, "gap_ev": {"r2scan": 1.286, "hse06": 2.497, "dielectric_dependent_pbe0": 3.339, "dielectric_dependent_pbe0_with_vibrations": 3.274}, "cations": {"Al": {"anions_around": 4.0, "median_bond_angstrom": 1.762}, "Zn": {"anions_around": 3.983, "median_bond_angstrom": 1.982}}, "largest_force_left_ev_angstrom": 0.025, "structure_from_learned_potential": {"lattice_angstrom": [[11.742, 0.0, 0.0], [0.0, 11.742, 0.0], [0.0, 0.0, 11.742]], "sites_fractional": [["O", 0.6337, 0.1665, 0.357], ["O", 0.5043, 0.933, 0.4112], ["Al", 0.8164, 0.4817, 0.9075], ["O", 0.577, 0.3971, 0.2024], ["O", 0.0182, 0.7838, 0.8326], ["Zn", 0.9624, 0.4768, 0.0979], ["O", 0.677, 0.9041, 0.21], ["Zn", 0.3297, 0.6193, 0.2922], ["O", 0.6339, 0.1064, 0.7747], ["Zn", 0.5923, 0.5454, 0.7983], ["O", 0.7981, 0.2138, 0.159], ["Zn", 0.9634, 0.7219, 0.5122], ["Zn", 0.7286, 0.6623, 0.0935], ["Zn", 0.3002, 0.3724, 0.4576], ["O", 0.6655, 0.7727, 0.4803], ["Al", 0.5645, 0.8783, 0.1023], ["O", 0.0516, 0.2713, 0.6976], ["Zn", 0.4612, 0.6204, 0.048], ["Zn", 0.6884, 0.8426, 0.8932], ["O", 0.9273, 0.873, 0.5573], ["Zn", 0.0799, 0.9461, 0.1869], ["Al", 0.9809, 0.3323, 0.5784], ["Zn", 0.6203, 0.0087, 0.3268], ["Zn", 0.0856, 0.1036, 0.6748], ["O", 0.2523, 0.4547, 0.3268], ["O", 0.1854, 0.6206, 0.9245], ["Zn", 0.1695, 0.6224, 0.087], ["O", 0.6082, 0.7149, 0.804], ["O", 0.338, 0.5721, 0.1317], ["Zn", 0.5263, 0.3725, 0.608], ["Zn", 0.0928, 0.5129, 0.336], ["O", 0.9689, 0.6186, 0.3932], ["O", 0.4727, 0.3562, 0.4517], ["O", 0.078, 0.41, 0.493], ["O", 0.9574, 0.9952, 0.0888], ["O", 0.5942, 0.2608, 0.9948], ["Zn", 0.552, 0.4655, 0.3489], ["O", 0.2317, 0.7882, 0.7353], ["Zn", 0.7653, 0.7152, 0.7416], ["Zn", 0.1731, 0.778, 0.3592], ["Zn", 0.2731, 0.9406, 0.7979], ["Zn", 0.8204, 0.9145, 0.1226], ["O", 0.6983, 0.4248, 0.8378], ["Zn", 0.3721, 0.1843, 0.6809], ["Zn", 0.6863, 0.6116, 0.5347], ["Zn", 0.0514, 0.0166, 0.9382], ["Zn", 0.9724, 0.2632, 0.8495], ["O", 0.1988, 0.9438, 0.9452], ["O", 0.8319, 0.6568, 0.6067], ["O", 0.4897, 0.1205, 0.5767], ["O", 0.0866, 0.1856, 0.9526], ["O", 0.2926, 0.4806, 0.5971], ["O", 0.5664, 0.5373, 0.6325], ["Zn", 0.7577, 0.8852, 0.5695], ["Zn", 0.2406, 0.1595, 0.2423], ["Zn", 0.2416, 0.1826, 0.8896], ["O", 0.6015, 0.9491, 0.9751], ["Zn", 0.6366, 0.2747, 0.8136], ["O", 0.7967, 0.7959, 0.0112], ["O", 0.0885, 0.5775, 0.7209], ["Zn", 0.2296, 0.0941, 0.4878], ["O", 0.0717, 0.2059, 0.2352], ["Zn", 0.8372, 0.5342, 0.3318], ["O", 0.8779, 0.415, 0.645], ["Zn", 0.4876, 0.7826, 0.7229], ["Zn", 0.9965, 0.3044, 0.3445], ["Zn", 0.9772, 0.7058, 0.2421], ["O", 0.31, 0.2614, 0.1276], ["Zn", 0.8033, 0.0559, 0.7881], ["Zn", 0.9571, 0.8811, 0.7206], ["O", 0.1544, 0.7165, 0.5182], ["O", 0.9532, 0.4172, 0.9266], ["Al", 0.63, 0.1325, 0.6265], ["O", 0.0699, 0.0872, 0.5121], ["O", 0.468, 0.3062, 0.7514], ["O", 0.385, 0.1102, 0.9463], ["O", 0.1512, 0.6512, 0.2492], ["O", 0.9499, 0.4361, 0.2568], ["O", 0.9773, 0.0328, 0.7848], ["O", 0.5711, 0.7283, 0.0857], ["O", 0.7609, 0.507, 0.0466], ["Zn", 0.391, 0.4068, 0.8583], ["O", 0.9886, 0.6433, 0.0857], ["Zn", 0.4193, 0.5742, 0.5552], ["Zn", 0.1261, 0.4655, 0.9072], ["Zn", 0.4753, 0.1937, 0.4201], ["Zn", 0.7126, 0.781, 0.3278], ["O", 0.3337, 0.7863, 0.3374], ["O", 0.8477, 0.6129, 0.8437], ["O", 0.8209, 0.1999, 0.8674], ["O", 0.4052, 0.7416, 0.5854], ["O", 0.8908, 0.2694, 0.4684], ["Al", 0.1368, 0.6962, 0.806], ["Zn", 0.364, 0.9474, 0.298], ["O", 0.1334, 0.4334, 0.0791], ["Zn", 0.1114, 0.2725, 0.0867], ["O", 0.7982, 0.6786, 0.2438], ["O", 0.3417, 0.1138, 0.3634], ["Zn", 0.7549, 0.2063, 0.0094], ["O", 0.6646, 0.2767, 0.6152], ["O", 0.4943, 0.505, 0.9337], ["O", 0.4426, 0.9448, 0.1485], ["Zn", 0.7949, 0.1371, 0.4368], ["Zn", 0.6126, 0.4238, 0.0405], ["O", 0.275, 0.9379, 0.5431], ["O", 0.2394, 0.3564, 0.8434], ["Zn", 0.2861, 0.4187, 0.1672], ["O", 0.732, 0.047, 0.5614], ["O", 0.226, 0.0013, 0.1943], ["Zn", 0.924, 0.1219, 0.2061], ["O", 0.8654, 0.0331, 0.3322], ["Zn", 0.9333, 0.7181, 0.953], ["Zn", 0.482, 0.768, 0.4259], ["Zn", 0.6682, 0.271, 0.2349], ["Zn", 0.9285, 0.5547, 0.7026], ["Zn", 0.147, 0.5543, 0.5664], ["Zn", 0.2074, 0.3483, 0.6771], ["O", 0.2416, 0.0985, 0.7442], ["Zn", 0.3148, 0.9845, 0.0507], ["Zn", 0.4473, 0.2217, 0.0504], ["Zn", 0.9853, 0.9737, 0.4327], ["O", 0.7769, 0.8868, 0.7511], ["O", 0.4695, 0.6019, 0.3944], ["Zn", 0.4353, 0.966, 0.5639], ["Al", 0.2606, 0.7975, 0.5891], ["O", 0.2713, 0.2452, 0.56], ["O", 0.439, 0.9352, 0.7445], ["O", 0.7097, 0.4871, 0.4233], ["Zn", 0.5111, 0.0339, 0.8633], ["O", 0.0334, 0.8554, 0.3135], ["Zn", 0.7619, 0.3781, 0.5359]]}, "structure_after_r2scan": {"lattice_angstrom": [[11.446, -0.13, -0.106], [-0.13, 12.041, 0.095], [-0.106, 0.095, 11.657]], "sites_fractional": [["O", 0.6362, 0.1654, 0.3573], ["O", 0.5184, 0.9376, 0.4119], ["Al", 0.8115, 0.4814, 0.9094], ["O", 0.5673, 0.3943, 0.204], ["O", 0.023, 0.7794, 0.8278], ["Zn", 0.9728, 0.4787, 0.0917], ["O", 0.6782, 0.8981, 0.2075], ["Zn", 0.3324, 0.6251, 0.2957], ["O", 0.6355, 0.1074, 0.7783], ["Zn", 0.5924, 0.5427, 0.7965], ["O", 0.8143, 0.2331, 0.1802], ["Zn", 0.962, 0.7199, 0.5127], ["Zn", 0.721, 0.6609, 0.0862], ["Zn", 0.3003, 0.3738, 0.461], ["O", 0.6698, 0.7706, 0.4767], ["Al", 0.5608, 0.8762, 0.101], ["O", 0.0415, 0.2663, 0.6907], ["Zn", 0.4513, 0.6218, 0.0326], ["Zn", 0.6776, 0.836, 0.888], ["O", 0.9241, 0.8671, 0.5566], ["Zn", 0.0769, 0.9414, 0.1824], ["Al", 0.9806, 0.3409, 0.5713], ["Zn", 0.6499, 0.0077, 0.3316], ["Zn", 0.0741, 0.1055, 0.6693], ["O", 0.2524, 0.4554, 0.3301], ["O", 0.2064, 0.6283, 0.9321], ["Zn", 0.1777, 0.6227, 0.0936], ["O", 0.6006, 0.7082, 0.8031], ["O", 0.3456, 0.5697, 0.1396], ["Zn", 0.5274, 0.3701, 0.6092], ["Zn", 0.0929, 0.5113, 0.3492], ["O", 0.9674, 0.6187, 0.3936], ["O", 0.4739, 0.3525, 0.4504], ["O", 0.0904, 0.4261, 0.512], ["O", 0.9484, 0.9958, 0.0869], ["O", 0.6008, 0.2601, 0.0078], ["Zn", 0.544, 0.4679, 0.3465], ["O", 0.2467, 0.7862, 0.7404], ["Zn", 0.7628, 0.7127, 0.739], ["Zn", 0.1729, 0.7777, 0.3622], ["Zn", 0.2703, 0.9443, 0.7953], ["Zn", 0.8108, 0.9071, 0.1034], ["O", 0.6944, 0.42, 0.8371], ["Zn", 0.37, 0.1825, 0.6779], ["Zn", 0.6898, 0.6108, 0.5288], ["Zn", 0.0477, 0.0246, 0.9369], ["Zn", 0.9716, 0.2716, 0.8467], ["O", 0.1916, 0.944, 0.9422], ["O", 0.8354, 0.653, 0.6091], ["O", 0.4877, 0.1197, 0.5777], ["O", 0.0857, 0.1869, 0.9492], ["O", 0.3071, 0.4788, 0.6085], ["O", 0.574, 0.5306, 0.6301], ["Zn", 0.7512, 0.889, 0.5696], ["Zn", 0.2339, 0.1574, 0.2457], ["Zn", 0.2413, 0.1846, 0.8834], ["O", 0.6105, 0.948, 0.9766], ["Zn", 0.6409, 0.2691, 0.8231], ["O", 0.797, 0.7876, 0.0005], ["O", 0.0966, 0.5743, 0.7394], ["Zn", 0.2263, 0.0913, 0.4882], ["O", 0.0643, 0.2018, 0.2271], ["Zn", 0.8337, 0.5369, 0.3244], ["O", 0.878, 0.418, 0.6405], ["Zn", 0.4753, 0.7849, 0.7332], ["Zn", 0.957, 0.2985, 0.3031], ["Zn", 0.978, 0.7004, 0.24], ["O", 0.3079, 0.2631, 0.1326], ["Zn", 0.8006, 0.0579, 0.7933], ["Zn", 0.9519, 0.879, 0.7222], ["O", 0.1538, 0.7151, 0.5255], ["O", 0.9494, 0.4178, 0.9278], ["Al", 0.6312, 0.134, 0.629], ["O", 0.0619, 0.0802, 0.5066], ["O", 0.4697, 0.2995, 0.7527], ["O", 0.3853, 0.1139, 0.9483], ["O", 0.1561, 0.6518, 0.2558], ["O", 0.9525, 0.4473, 0.2524], ["O", 0.9683, 0.029, 0.7829], ["O", 0.5629, 0.7315, 0.0749], ["O", 0.7536, 0.5094, 0.0459], ["Zn", 0.3914, 0.4044, 0.8459], ["O", 0.9964, 0.6428, 0.0832], ["Zn", 0.4266, 0.5795, 0.5559], ["Zn", 0.1385, 0.4748, 0.9017], ["Zn", 0.4779, 0.1938, 0.4183], ["Zn", 0.7166, 0.7789, 0.3232], ["O", 0.3373, 0.7927, 0.3405], ["O", 0.8444, 0.6087, 0.8423], ["O", 0.8221, 0.1989, 0.8803], ["O", 0.4096, 0.7427, 0.5843], ["O", 0.8925, 0.2801, 0.4569], ["Al", 0.1468, 0.6986, 0.8133], ["Zn", 0.3698, 0.9514, 0.2984], ["O", 0.1408, 0.4324, 0.0723], ["Zn", 0.119, 0.2736, 0.0815], ["O", 0.7954, 0.6779, 0.2369], ["O", 0.341, 0.1095, 0.3649], ["Zn", 0.7698, 0.2205, 0.0261], ["O", 0.668, 0.2736, 0.6128], ["O", 0.489, 0.5026, 0.9306], ["O", 0.4401, 0.9434, 0.145], ["Zn", 0.802, 0.144, 0.4491], ["Zn", 0.6041, 0.4238, 0.0431], ["O", 0.274, 0.9365, 0.5452], ["O", 0.2344, 0.3546, 0.8375], ["Zn", 0.2917, 0.4184, 0.1733], ["O", 0.7371, 0.0501, 0.5707], ["O", 0.2233, 0.0044, 0.1927], ["Zn", 0.9168, 0.1051, 0.2097], ["O", 0.8434, 0.0289, 0.3402], ["Zn", 0.9353, 0.7133, 0.9488], ["Zn", 0.4894, 0.774, 0.4274], ["Zn", 0.6643, 0.2754, 0.241], ["Zn", 0.9313, 0.552, 0.7055], ["Zn", 0.1612, 0.5595, 0.5842], ["Zn", 0.2026, 0.345, 0.67], ["O", 0.2359, 0.0974, 0.7417], ["Zn", 0.3105, 0.9869, 0.049], ["Zn", 0.4467, 0.222, 0.0564], ["Zn", 0.9781, 0.964, 0.4304], ["O", 0.7695, 0.8794, 0.7473], ["O", 0.4748, 0.6067, 0.3947], ["Zn", 0.4399, 0.9674, 0.5588], ["Al", 0.2645, 0.7983, 0.5907], ["O", 0.2659, 0.2439, 0.5569], ["O", 0.4412, 0.937, 0.7487], ["O", 0.707, 0.489, 0.4182], ["Zn", 0.5112, 0.0347, 0.8699], ["O", 0.0289, 0.8527, 0.3111], ["Zn", 0.7558, 0.3828, 0.5325]]}, "run_times": ["r²SCAN and HSE06 on the channel's crystal in our DFT code (8 atoms): 8 s on 16 vCPUs (Intel Xeon).", "melt, quench and vibrations of the glass with PET-MAD, 6 runs (131 atoms): 2,830 to 7,394 s each on 4 vCPUs (AMD EPYC).", "r²SCAN relaxation of the glass in our DFT code, 6 runs (131 atoms): 247 to 919 s each on 16 vCPUs (AMD EPYC).", "levels of the glass in our DFT code, once with HSE06 and twice with dielectric-dependent PBE0, 6 runs (131 atoms): 426 to 666 s each on 16 vCPUs (AMD EPYC).", "melt and quench of the insulator on the channel with PET-MAD, 10 runs (309 atoms): 797 to 2,002 s each on 16 vCPUs (AMD EPYC, Intel Xeon).", "r²SCAN relaxation of the stack in our DFT code, 10 runs (405 atoms): 226 to 1,114 s each on 16 vCPUs (AMD EPYC, Intel Xeon)."]}